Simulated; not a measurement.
{"formula": "KH4C2PO6", "space_group": "P2_1", "property": "lattice thermal conductivity", "of": {"temperature_K": 600}, "method": {"name": "the phonons' Boltzmann equation with three-phonon, four-phonon and isotope scattering, and wave-like tunnelling between branches, on forces from r²SCAN", "program": "The DFT code, phono3py 4.13 and FourPhonon 1.3, with our own scripts for the force constants", "known_error": "In our tests near 300 K, some in PBEsol, crystals that were too anharmonic for this method or had imaginary modes came out at 0.3 to 4 times the measured value."}, "notes": ["An element's sites are numbered in the order in which the structure lists them.", "Wavevectors q are in the reciprocal axes of the conventional cell.", "The remaining notes are on the crystal's structure and ground state.", "The gap in r²SCAN is typically 20 to 30% too narrow, by our tests."], "caution": "Some of these results are doubtful; see the notes after them.", "values": {"conductivity_W_per_m_K": null}, "structure": {"cell": {"a": 7.89, "b": 4.591, "c": 8.589, "beta": 100.09}, "sites": [["K", "2a", 0.2136, 0, 0.0305], ["H", "2a", 0.0492, 0.3714, 0.7137], ["H", "2a", 0.2142, 0.2611, 0.4991], ["H", "2a", 0.3813, 0.3989, 0.4077], ["H", "2a", 0.4781, 0.1029, 0.792], ["C", "2a", 0.1343, 0.5863, 0.33], ["C", "2a", 0.2691, 0.4602, 0.4583], ["P", "2a", 0.3692, 0.5536, 0.7617], ["O", "2a", 0.0579, 0.8196, 0.3699], ["O", "2a", 0.1012, 0.4705, 0.199], ["O", "2a", 0.2129, 0.4367, 0.8205], ["O", "2a", 0.318, 0.6643, 0.583], ["O", "2a", 0.4549, 0.8095, 0.8524], ["O", "2a", 0.4941, 0.8078, 0.2454]], "relaxed_in": "r²SCAN", "starting_structure": "a measured one from the Crystallography Open Database"}, "ground_state": {"method": "r²SCAN", "program": "dft", "energy_above_hull_meV_per_atom": 101, "magnetic_order": "none"}, "notes_on_the_results": {"notes": ["The conductivity isn't settled, since the calculation gives its phonons a mean width of 34.5% of their frequencies, counting none as over 100%, which is too wide for the method, whose limit is 8%. That width may be the method's error, since the crystal has stiff bonds, with phonons up to 3113 cm⁻¹, and where such bonds swing, as in a molecular ion, this method can overstate four-phonon scattering. Without four-phonon scattering, whose calculated rates are unsure once they are so high, the mean width would be 6.1%. The fitted force constants give no imaginary phonon.", "The solution itself came to 1.71 W/(m K), as a mean over directions. That and the figures below may be far off, and count as no values. In our tests, crystals that were too anharmonic mostly came out at 0.4 to 0.9 times their measured conductivities, but CuI at 4 times. The force constants were fitted to the forces in 142 randomly displaced supercells, with Born charges found by perturbation theory with r²SCAN.", "By direction, the solution came to 1.80 W/(m K) along a, 1.88 along b and 1.52 along c, and its principal values are 1.41, 1.85 and 1.88. The lowest lies 21° from the normal to a and b.", "The heat capacity is 2.68 MJ/(m³ K). In displacements as large as classical thermal motion's, the cubic forces are 20% of the harmonic ones. The strongest bonds set that figure, which says little of a loosely held atom. Over all the modes, most of which carry little heat, the phonons' widths are on average 34.5% of their frequencies, and would be 6.1% without four-phonon scattering. Four-phonon collisions make 54% of the scattering of those that carry the heat.", "Half of the heat is carried by phonons below 40 cm⁻¹, and nine tenths below 509, in a spectrum that reaches 3113 and whose widest gap runs from 1689 to 2449. Half is carried by free paths of over 1.2 nm, in modes that hold 0.49% of the heat capacity. Half is carried by phonons that are faster than 2.2 km/s, and half by those that live longer than 0.47 ps. These medians follow whichever modes still carry the heat, so more scattering can raise them.", "By frequency, in steps of 200 cm⁻¹ from zero, the shares of the heat are 76, 11, 6, 0, 1 and 4%, with 1% above 1200. By branch, counted from the lowest at each wavevector, the first 6 carry 24, 24, 16, 3, 2 and 1%, and the other 78 together 31%.", "These are the 8 modes with the largest shares of the heat on this mesh of 225 wavevectors, each with its number of equivalent wavevectors, its frequency, speed and lifetime, and their joint share: branch 1 at q = (0, 1/9, 0), ×2, 18 cm⁻¹, 2.6 km/s, 4.0 ps, 5.5%; branch 3 at q = (0, 1/9, 0), ×2, 38 cm⁻¹, 3.9 km/s, 1.6 ps, 4.9%; branch 2 at q = (0, 0, 1/5), ×2, 24 cm⁻¹, 2.7 km/s, 3.1 ps, 4.3%; branch 2 at q = (1/5, 0, 0), ×2, 20 cm⁻¹, 2.2 km/s, 3.3 ps, 3.4%; branch 3 at q = (1/5, 0, 0), ×2, 36 cm⁻¹, 4.6 km/s, 0.71 ps, 3.3%; branch 1 at q = (1/5, 0, 0), ×2, 16 cm⁻¹, 2.2 km/s, 2.8 ps, 3.0%; branch 2 at q = (0, 1/9, 1/5), ×4, 37 cm⁻¹, 3.1 km/s, 0.79 ps, 2.7%; branch 1 at q = (1/5, 0, −1/5), ×2, 20 cm⁻¹, 1.9 km/s, 3.6 ps, 2.6%. The modes nearest Γ also stand for the longer waves that the mesh misses, so their shares, and those of the lowest frequencies, depend on the mesh. The four-phonon rates are sampled at random, so the lifetime and share of a mode that is scattered mostly that way can be far off.", "It would be 13% higher without four-phonon scattering, the same with one isotope of each element, and the same by relaxation times. Tunnelling between modes gives 94% of it, or 1.6 W/(m K), which is left out of the shares of the heat above. In grains of 100 nm, whose walls scatter every phonon, it is 1.71 W/(m K), or 100% as much. That includes 1.6 W/(m K) of tunnelling, which was calculated again with the walls' scattering added to the modes' widths. Of the heat in those grains, tunnelling aside, half is carried below 43 cm⁻¹ and nine tenths below 511, and the lowest three branches carry 63%. With tunnelling, the conductivity within such a grain is 1.80 W/(m K) along a, 1.87 along b and 1.52 along c. Tunnelling isn't calculated again for the mean values without four-phonon scattering and with one isotope of each element, but is held at 1.6 W/(m K).", "By the fitted force constants, the lowest optical mode at Γ is 63 cm⁻¹, with 47% of its kinetic energy on O (12% on O4 and 11% on O5), 25% on K and 21% on P; and the lowest mode of the waves that double the cell, at q = (1/2, 0, 0), is 32 cm⁻¹, with 48% of its kinetic energy on O (11% on O6 and 11% on O3), 22% on K and 20% on P. Under 40 cm⁻¹ the fit can be off by tens of cm⁻¹, and can hide a weak instability. A mode can be low because its atoms are heavy, so these shares needn't show which atom is held most loosely.", "At 600 K its phonons are strongly damped. Heat then also shifts their frequencies, which is left out, and can change the value by a third or more. The widths and the four-phonon share may be too high, and the conductivity too low, since the crystal has stiff bonds, with phonons up to 3113 cm⁻¹, and where such bonds swing, as in a molecular ion, this method can overstate four-phonon scattering. Hydrogen's zero-point motion is large, and its effect on the force constants is left out. In our test, r²SCAN gave LiH 1.5 times its measured conductivity, and NaH 3 times a pressed pellet's.", "A separate calculation of its harmonic spectrum, by frozen waves, found no imaginary mode at its own wavevectors."]}, "run_times": {"this_property": ["Drawing of randomly displaced supercells: 5 s on 4 vCPUs (AMD EPYC).", "r²SCAN single point, 144 runs: from 6 s (84 atoms, 4 k-points) to 20 s (140 atoms, 6 k-points) on 16 vCPUs (AMD EPYC), summing to 25 min.", "r²SCAN single point, 2 runs (84 atoms, 3 k-points): 16 to 17 s each on 4 vCPUs (AMD EPYC).", "r²SCAN DFPT permittivity and Born charges with their ground state (28 atoms, 32 k-points, further k-points of its own for the field's response): 14 s on 16 vCPUs (AMD EPYC).", "phono3py and FourPhonon, phonon Boltzmann transport with three-phonon scattering and randomly sampled four-phonon processes, after a fit of force constants to given forces (28 atoms, 225 three-phonon q-points): 18 min on 32 vCPUs (AMD EPYC).", "Together these used 17 vCPU-hours."]}}